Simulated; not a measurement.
{"formula": "AgNbO3", "space_group": "Pbcm", "property": "the band gap in LAK, TASK, mTASK or HLE17, semilocal stand-ins for a hybrid", "method": {"name": "a meta-GGA made for gaps, starting from the crystal as relaxed in r²SCAN", "program": "VASP 6.6.1", "settings": {"functional": "mTASK"}, "run_in": "mTASK", "in_general": "Each meta-GGA is self-consistent on the ground state's structure and magnetic order, without spin–orbit coupling. Against measured gaps, our mean signed errors for s–p semiconductors and for insulators over 4.5 eV were: TASK +0.1 and −0.5 eV, mTASK +0.4 and +0.5, LAK −0.2 and −2.4, HLE17 −0.3 and −1.7, and r²SCAN −0.6 and −2.5. All were low for oxides with empty d shells, and TASK averaged −0.7 in oxides and fluorides. VASP gives the levels, and our own scripts find the band edges. Any check in GPAW calls Libxc through a wrapper of our own for LAK and HLE17, and makes some of its PAW files afresh."}, "values": {"band_gap_in_mTASK_in_eV": 2.53, "excess_of_the_least_direct_gap_over_the_band_gap_in_mTASK_in_eV": 0.03}, "structure": {"cell": {"a": 5.575, "b": 5.639, "c": 15.579}, "sites": [["Ag", "4c", 0.2414, 0.25, 0], ["Ag", "4d", 0.2377, 0.2201, 0.25], ["Nb", "8e", 0.2565, 0.7182, 0.125], ["O", "4c", 0.8088, 0.25, 0], ["O", "4d", 0.3052, 0.7714, 0.25], ["O", "8e", 0.0415, 0.034, 0.6398], ["O", "8e", 0.461, 0.0413, 0.1102]], "relaxed_in": "r²SCAN", "starting_structure": "a measured one from the Crystallography Open Database"}, "notes_on_the_results": {"notes": ["Band gap in mTASK, by VASP, on the structure that r²SCAN gave: 2.53 eV, indirect, from a point near k = (0.5, 0.13, 0) to the zone-boundary point k = (0.5, 0.5, 0). The least direct gap is 2.56 eV, at a point near k = (0.5, 0.47, 0). Here k is in the reciprocal axes of the conventional cell.", "Band gap in r²SCAN itself, by our DFT code in the ground state: 2.09 eV, indirect, from a point near k = (0.45, 0.15, 0) to a point near k = (0.5, 0.48, 0)."]}, "run_times": {"this_calculation": ["VASP, mTASK ground state and band-edge search (40 atoms, 18 k-points): 69 min on 16 vCPUs (AMD EPYC)."]}}